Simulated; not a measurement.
{"formula": "C12H18S6", "space_group": "R-3", "property": "band gap", "method": {"name": "HSE06, without phonons or spin–orbit coupling, but for the values that name the coupling", "program": "dft", "known_error": "In our tests on crystals of molecules or rare-gas atoms, HSE06's gap was 2 to 4.6 eV narrower than our G₀W₀'s and 3.8 narrower than one measured band gap, though 0.3 above one edge of absorption."}, "notes": ["Coordinates of k are in the reciprocal axes of the conventional cell."], "structure": {"cell": {"a": 15.929, "c": 5.1}, "sites": [["C", "18f", 0.0186, 0.0959, 0.0006], ["C", "18f", 0.0391, 0.1986, 0.9975], ["H", "18f", 0.0152, 0.7923, 0.8966], ["H", "18f", 0.0983, 0.2176, 0.555], ["H", "18f", 0.0844, 0.5271, 0.749], ["S", "18f", 0.0353, 0.2411, 0.6651]], "relaxed_in": "r²SCAN+rVV10", "starting_structure": "a measured one from the Crystallography Open Database"}, "values": {"band_gap_eV": 4.48, "gap_type": "direct", "valence_top_at": "zone-boundary point k = (0.5, 0, 0.5)", "conduction_bottom_at": "zone-boundary point k = (0.5, 0, 0.5)", "least_direct_gap_eV": 4.48, "band_gap_with_spin_orbit_eV": 4.48}, "ground_state": {"method": "r²SCAN+rVV10", "program": "dft", "energy_above_hull_meV_per_atom": 102, "band_gap_eV": 3.66, "magnetic_order": "none"}, "notes_on_the_results": {"notes": ["Spin–orbit coupling doesn't change the gap in r²SCAN on this structure, and so is taken not to change HSE06's."]}, "run_times": {"this_property": ["HSE06 single point (36 atoms, 16 k-points): 11 s on 16 vCPUs (AMD EPYC).", "r²SCAN single point (36 atoms, 32 k-points): 10 s on 4 vCPUs (Intel Xeon).", "r²SCAN single point (36 atoms, 128 k-points): 5 s on 16 vCPUs (AMD EPYC).", "r²SCAN single point with band energies, 2 runs (36 atoms, 32 k-points): 5 s (bands at 19 k-points) and 8 s (bands at 32 k-points) on 16 vCPUs (AMD EPYC).", "r²SCAN+SOC single point with band energies (36 atoms, 32 k-points, with a search for the band edges over many further k-points): 10 s on 16 vCPUs (AMD EPYC).", "Together these used 11 vCPU-minutes.", "Of these, the runs added for a study of the band edges with spin–orbit coupling (methods run: r²SCAN, r²SCAN+SOC) used 8.1 vCPU-minutes.", "A calculation may also rest on runs that weren't added for it."]}}